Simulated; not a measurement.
{"material": "amorphous SiO₂/largely crystalline HfO₂ with an oxide layer of 75% Pa and 25% Nb", "family": "dipole layers between amorphous silica and largely crystalline hafnia", "design": {"dopant": "Nb", "codopant": "Pa", "share": 75}, "added_cations_1e14_per_cm2": {"Nb": 1.81, "Pa": 5.44}, "method": "Learned potentials made this structure. NEP89 quenched the two films, and PET-MAD relaxed them, and then, with every mass set to 25 u, melted the middle of the stack at 5000 K, held it at 3200 K for 4.5 ps, cooled it to 1400 K in 9 ps and then to 100 K, and relaxed it. r²SCAN at 500 eV (PAW, Γ point, dipole correction) then relaxed it for up to 12 steps, towards 0.12 eV/Å. Atoms tagged 0 stayed where the potentials put them, and those tagged 2 moved as one body. The undoped stacks' and crystalline oxides' values were calculated beforehand in the DFT code, with the same PAW files. A threshold shift is the vacuum step of a blank, which is the same stack with a layer of HfO₂, less this stack's.", "check_against_measurements": "This method missed its check: for six elements, differences between mean shifts were 0.32 V off, where 0.25 was allowed and predicting no change gives 0.44. That supports a large change's direction, and not its size. The other quantities are unchecked. No measured shift was compared for Nb. No measured shift was compared for Pa.", "limits": "There is no silicon channel, gate metal or fixed charge, and the layer was put at the interface by hand. The potentials have no explicit long-range electrostatics. PET-MAD's energies favour large dipoles more than r²SCAN's do, so it probably exaggerates differences between layers. The slab's free faces can set its gap. The melt's height is fixed by an assumed volume for each oxide, which the added thickness mostly repeats.", "note": "This is one small glass. Its step scatters from glass to glass by 0.6 to 1.2 V, depending on the layer, so only the mean of many is a prediction. A state's shares are as the DFT code divides it among the atoms, and another division would give other shares.", "zero_of_the_shifts": "The blank only adds HfO₂ to HfO₂, which should shift nothing, yet its vacuum step lies 0.26 ± 0.05 V from that of the stack with no layer, for an unknown cause. So the zero of these shifts is unsure by about that much, and those from the blank were mostly more negative than the measured ones. This layer's mean shift is negative from the blank and positive from the stack with no layer, so the calculation doesn't show which way it moves a threshold.", "threshold_shift_of_all_cells_V": {"mean": -0.155, "standard_error": 0.06, "cells": 128, "mean_from_the_stack_with_no_layer": 0.11}, "r2SCAN": {"vacuum_step_hafnia_less_silica_eV": -0.335, "slab_gap_eV": 1.962, "highest_filled_state_shares": {"O": 0.96, "Si": 0.0, "Hf": 0.04, "Pa": 0.0, "Nb": 0.0}, "lowest_empty_state_shares": {"O": 0.12, "Si": 0.0, "Hf": 0.0, "Pa": 0.88, "Nb": 0.0}, "threshold_shift_V": -1.292, "largest_force_left_eV_per_angstrom": 0.653, "dopants": {"Nb": {"effective_coordination_number": 4.35, "oxygen_bond_angstrom": 1.908, "share_of_its_oxygens_on_Si": 0.11, "share_of_its_oxygens_on_Hf": 0.89}, "Pa": {"effective_coordination_number": 5.49, "oxygen_bond_angstrom": 2.188, "share_of_its_oxygens_on_Si": 0.27, "share_of_its_oxygens_on_Hf": 0.58}}, "Si_O_Si_bridges": 43, "oxygens_on_one_Si": 10, "O_O_bonds": 0}, "structure_from_the_learned_potentials": {"cell_angstrom": [10.5, 10.5, 30.0], "elements": "O O O Si O Si Si Si O O O O O O Si O Si Si O O O O O O Si O Si O O Si Si Si O Si O O O Si Si O O O O O O O O Si O O O Si O Si O O O O O O Si O Si O Si O Si O Si O Si O O O O O O O Hf O O O O O O Hf Hf Hf O Hf O Hf O O Hf O O O O O O O O O O Hf O O Hf O O O O Hf O Hf Hf O O O O Hf O Hf O O Hf O O O Hf Hf O O Hf Hf Hf Hf O Hf Hf O O Hf O O Pa O O O O O O O O Pa O O O Nb Nb O O Pa O O O Pa Pa O O Pa", "tags": "1010001111111110011110001100010101011111001110111010111000000010011100001121121121221222111112221212112112221122111122222121122111112122222122211111111111111111111111111111", "positions_angstrom": [[7.356, 8.616, 12.136], [4.009, 0.845, 5.883], [10.462, 2.863, 10.416], [4.506, 9.771, 5.998], [3.148, 3.468, 6.35], [2.521, 4.906, 6.946], [3.718, 4.704, 9.831], [9.162, 2.971, 9.385], [7.66, 0.556, 11.562], [9.712, 4.292, 12.746], [2.855, 0.958, 13.535], [3.043, 8.52, 15.066], [3.2, 5.439, 11.19], [9.599, 7.013, 12.275], [6.332, 1.479, 11.882], [4.399, 2.02, 8.243], [7.486, 9.611, 6.189], [4.174, 1.887, 9.882], [5.259, 0.518, 12.619], [3.438, 0.698, 10.757], [8.7, 9.082, 9.922], [7.993, 0.663, 6.048], [10.472, 0.589, 6.432], [8.596, 8.468, 5.775], [7.495, 9.597, 10.855], [7.505, 6.35, 10.652], [9.773, 7.464, 6.331], [3.448, 8.718, 5.286], [9.188, 4.302, 8.46], [3.681, 0.22, 12.34], [3.411, 1.947, 6.945], [6.973, 7.037, 12.098], [0.634, 7.739, 5.441], [9.47, 3.023, 11.754], [2.069, 1.305, 7.603], [10.159, 9.56, 12.561], [3.571, 6.527, 13.56], [0.221, 8.131, 12.033], [3.488, 5.111, 12.789], [8.168, 3.091, 10.711], [2.666, 6.396, 6.238], [0.243, 10.16, 8.828], [0.556, 8.121, 10.438], [3.269, 3.194, 10.137], [1.403, 7.711, 13.034], [9.349, 5.873, 6.258], [6.114, 9.718, 9.977], [2.914, 8.001, 13.53], [3.48, 9.116, 12.493], [8.902, 1.745, 8.326], [5.652, 2.047, 10.532], [9.834, 4.478, 6.971], [5.335, 4.932, 9.774], [5.866, 3.44, 14.05], [9.728, 1.883, 12.888], [1.863, 9.152, 7.127], [10.144, 7.732, 7.907], [6.03, 9.548, 5.416], [9.42, 3.087, 6.166], [0.948, 4.583, 7.12], [9.185, 1.55, 6.726], [3.348, 5.159, 8.304], [5.956, 6.364, 10.115], [7.209, 9.273, 7.752], [2.166, 7.961, 6.012], [4.924, 4.394, 13.128], [10.134, 8.721, 9.244], [1.919, 2.94, 16.141], [1.078, 0.036, 7.488], [4.611, 9.432, 7.595], [5.838, 8.989, 8.55], [5.655, 7.423, 8.938], [2.283, 4.128, 13.336], [9.833, 6.451, 19.421], [1.677, 4.354, 24.661], [0.761, 2.408, 18.763], [8.523, 2.859, 18.653], [4.116, 0.844, 24.711], [9.958, 2.682, 20.33], [8.278, 7.973, 20.998], [1.712, 2.607, 22.704], [9.573, 7.502, 15.187], [1.676, 0.853, 24.658], [6.929, 7.848, 24.662], [0.677, 9.77, 19.039], [5.554, 4.348, 23.188], [0.306, 4.35, 23.186], [8.222, 6.097, 24.286], [3.069, 4.909, 19.694], [4.478, 0.693, 19.223], [0.283, 4.471, 21.045], [1.339, 5.979, 20.178], [5.566, 0.474, 21.051], [4.119, 4.346, 24.712], [5.554, 0.846, 23.189], [9.367, 0.849, 24.714], [6.988, 3.945, 15.121], [1.714, 9.598, 22.704], [8.472, 10.258, 19.738], [9.37, 4.348, 24.711], [2.051, 0.095, 16.802], [0.505, 7.926, 20.996], [9.685, 2.601, 22.896], [4.966, 6.76, 18.526], [7.275, 6.27, 13.464], [8.22, 9.596, 24.287], [9.69, 9.602, 22.898], [4.437, 2.596, 22.898], [6.818, 9.52, 20.601], [7.042, 1.463, 16.727], [6.964, 6.099, 22.702], [9.688, 6.099, 22.892], [0.033, 1.048, 21.101], [9.194, 6.011, 13.853], [8.253, 8.007, 17.953], [6.887, 6.457, 17.676], [8.219, 2.598, 24.288], [4.439, 9.595, 22.896], [6.965, 9.593, 22.705], [6.928, 4.35, 24.658], [1.678, 7.847, 24.655], [2.127, 9.365, 20.423], [1.715, 6.095, 22.699], [6.926, 9.733, 16.854], [3.738, 2.157, 17.845], [4.439, 6.096, 22.895], [0.303, 0.852, 23.188], [5.9, 2.197, 19.405], [3.456, 9.262, 18.73], [5.464, 4.451, 20.986], [9.556, 8.656, 19.551], [2.736, 4.091, 17.82], [9.37, 7.846, 24.708], [8.275, 3.946, 20.888], [0.306, 7.848, 23.183], [5.557, 7.846, 23.188], [2.97, 6.096, 24.284], [2.969, 2.598, 24.287], [4.119, 7.846, 24.712], [8.564, 6.002, 20.975], [2.97, 9.595, 24.286], [6.962, 2.597, 22.705], [6.926, 0.847, 24.658], [4.617, 6.273, 20.402], [7.41, 9.954, 14.801], [6.052, 9.842, 18.709], [0.226, 0.93, 17.414], [6.017, 7.856, 16.49], [0.148, 5.08, 15.099], [4.91, 10.227, 16.406], [9.49, 2.687, 16.014], [5.562, 7.902, 21.087], [8.491, 5.416, 16.847], [5.417, 6.947, 11.564], [2.88, 7.355, 20.47], [0.7, 3.144, 14.388], [6.77, 2.562, 12.998], [2.973, 0.612, 20.457], [1.417, 7.663, 17.399], [6.737, 3.723, 19.682], [7.769, 3.103, 16.754], [4.849, 2.549, 14.953], [3.353, 5.66, 16.811], [9.207, 10.472, 14.201], [7.06, 5.924, 19.662], [6.416, 4.301, 17.827], [0.998, 5.07, 18.227], [3.659, 7.876, 17.045], [3.517, 1.163, 15.738], [0.449, 0.883, 14.947], [9.178, 10.236, 16.685], [10.314, 6.477, 16.929]]}, "structure_after_r2SCAN": {"cell_angstrom": [10.5, 10.5, 30.0], "elements": "O O O Si O Si Si Si O O O O O O Si O Si Si O O O O O O Si O Si O O Si Si Si O Si O O O Si Si O O O O O O O O Si O O O Si O Si O O O O O O Si O Si O Si O Si O Si O Si O O O O O O O Hf O O O O O O Hf Hf Hf O Hf O Hf O O Hf O O O O O O O O O O Hf O O Hf O O O O Hf O Hf Hf O O O O Hf O Hf O O Hf O O O Hf Hf O O Hf Hf Hf Hf O Hf Hf O O Hf O O Pa O O O O O O O O Pa O O O Nb Nb O O Pa O O O Pa Pa O O Pa", "tags": "1010001111111110011110001100010101011111001110111010111000000010011100001121121121221222111112221212112112221122111122222121122111112122222122211111111111111111111111111111", "positions_angstrom": [[7.42, 8.848, 12.085], [4.009, 0.845, 5.883], [10.428, 2.872, 10.425], [4.506, 9.771, 5.998], [3.148, 3.468, 6.35], [2.521, 4.906, 6.946], [3.778, 4.778, 9.819], [9.155, 2.977, 9.37], [7.766, 0.725, 11.297], [9.6, 4.345, 12.703], [3.129, 1.286, 13.384], [2.71, 8.533, 15.004], [3.254, 5.64, 11.1], [9.563, 7.045, 12.498], [6.453, 1.584, 11.743], [4.399, 2.02, 8.243], [7.486, 9.611, 6.189], [4.202, 1.961, 9.863], [5.438, 0.565, 12.494], [3.512, 0.732, 10.703], [8.688, 9.104, 9.847], [7.993, 0.663, 6.048], [10.472, 0.589, 6.432], [8.596, 8.468, 5.775], [7.53, 9.728, 10.747], [7.509, 6.449, 10.789], [9.773, 7.464, 6.331], [3.448, 8.718, 5.286], [9.188, 4.302, 8.46], [3.841, 0.333, 12.275], [3.411, 1.947, 6.945], [6.949, 7.311, 12.129], [0.634, 7.739, 5.441], [9.383, 3.04, 11.727], [2.069, 1.305, 7.603], [10.45, 9.559, 12.383], [3.773, 6.685, 13.541], [0.237, 7.996, 11.972], [3.715, 5.328, 12.659], [8.129, 3.185, 10.649], [2.666, 6.396, 6.238], [0.243, 10.16, 8.828], [0.451, 7.92, 10.36], [3.321, 3.276, 10.182], [1.584, 7.564, 12.729], [9.349, 5.873, 6.258], [6.103, 9.776, 9.939], [2.925, 8.054, 13.45], [3.531, 9.277, 12.582], [8.902, 1.745, 8.326], [5.684, 2.171, 10.462], [9.834, 4.478, 6.971], [5.394, 5.004, 9.809], [6.181, 3.79, 13.768], [9.778, 1.912, 12.828], [1.863, 9.152, 7.127], [10.144, 7.732, 7.907], [6.03, 9.548, 5.416], [9.42, 3.087, 6.166], [0.948, 4.583, 7.12], [9.185, 1.55, 6.726], [3.348, 5.159, 8.304], [5.988, 6.448, 10.177], [7.209, 9.273, 7.752], [2.166, 7.961, 6.012], [5.217, 4.664, 12.791], [10.12, 8.712, 9.219], [2.065, 3.266, 15.859], [1.078, 0.036, 7.488], [4.611, 9.432, 7.595], [5.838, 8.989, 8.55], [5.655, 7.423, 8.938], [2.599, 4.267, 13.232], [9.965, 7.146, 18.818], [1.858, 5.033, 24.206], [1.208, 3.061, 18.452], [8.911, 3.305, 18.215], [4.297, 1.524, 24.256], [10.254, 3.372, 19.927], [8.513, 8.604, 20.46], [1.893, 3.286, 22.249], [10.193, 8.145, 14.995], [1.857, 1.533, 24.202], [7.109, 8.527, 24.207], [0.897, 10.5, 18.663], [5.734, 5.027, 22.733], [0.486, 5.029, 22.73], [8.402, 6.776, 23.83], [3.132, 5.564, 19.313], [4.708, 1.326, 18.944], [0.357, 5.304, 20.562], [1.518, 6.82, 19.646], [5.804, 1.141, 20.633], [4.299, 5.026, 24.257], [5.734, 1.525, 22.734], [9.547, 1.528, 24.258], [7.474, 4.381, 14.605], [1.895, 10.277, 22.248], [8.673, 10.895, 19.253], [9.55, 5.028, 24.256], [2.409, 0.581, 16.545], [0.653, 8.609, 20.518], [9.866, 3.28, 22.44], [5.087, 7.157, 18.074], [7.163, 6.75, 13.602], [8.401, 10.275, 23.832], [9.871, 10.281, 22.443], [4.618, 3.275, 22.443], [7.075, 10.15, 20.17], [7.282, 1.884, 16.378], [7.144, 6.778, 22.247], [9.869, 6.778, 22.437], [0.219, 1.705, 20.649], [8.93, 5.931, 14.01], [8.202, 8.689, 17.547], [7.151, 7.012, 17.194], [8.4, 3.278, 23.833], [4.619, 10.274, 22.44], [7.145, 10.272, 22.25], [7.109, 5.03, 24.203], [1.859, 8.526, 24.2], [2.314, 10.028, 20.08], [1.895, 6.774, 22.244], [7.038, 10.212, 16.519], [3.971, 2.751, 17.535], [4.619, 6.775, 22.44], [0.483, 1.531, 22.733], [6.222, 2.81, 18.938], [3.717, 9.873, 18.476], [5.598, 5.068, 20.516], [9.744, 9.298, 18.954], [2.736, 4.514, 17.604], [9.551, 8.526, 24.253], [8.489, 4.552, 20.393], [0.486, 8.527, 22.728], [5.737, 8.525, 22.733], [3.15, 6.775, 23.829], [3.149, 3.277, 23.832], [4.299, 8.525, 24.257], [8.88, 6.645, 20.446], [3.15, 10.274, 23.831], [7.143, 3.276, 22.25], [7.106, 1.526, 24.203], [4.771, 6.926, 20.036], [7.77, 10.277, 14.564], [6.189, 10.467, 18.336], [0.582, 1.501, 17.112], [6.05, 8.332, 16.132], [0.395, 5.395, 14.715], [5.028, 10.627, 15.981], [9.774, 3.156, 15.677], [5.784, 8.535, 20.611], [8.748, 6.2, 16.108], [5.413, 7.194, 11.533], [3.114, 8.037, 20.205], [0.85, 3.395, 14.052], [6.907, 2.668, 12.849], [3.154, 1.273, 20.117], [1.738, 8.07, 17.775], [6.925, 4.389, 19.321], [8.058, 3.486, 16.479], [5.225, 3.152, 14.891], [3.007, 6.173, 16.509], [9.702, 10.392, 14.142], [7.28, 6.503, 19.192], [6.829, 4.836, 17.343], [0.912, 5.447, 17.786], [3.839, 8.479, 16.871], [3.794, 1.735, 15.475], [0.745, 1.262, 14.77], [9.583, 10.677, 16.489], [11.034, 6.893, 16.363]]}, "run_times": ["melt and quench of 2 cells with the learned potential PET-MAD, 64 runs (172 atoms): 2,257 to 5,533 s each on 4 vCPUs (AMD EPYC, Intel Xeon).", "r²SCAN relaxation, 128 runs (172 atoms): 308 to 2,374 s each on 16 vCPUs (AMD EPYC, Intel Xeon).", "HSE06 single point, 4 runs (172 atoms): 555 to 691 s each on 16 vCPUs (AMD EPYC)."]}